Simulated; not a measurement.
{"series": "Ions by the loss of Br from GeBr2X2, in the gas", "what_changes": "the ligand X", "about": "These values are gathered from the members' own records, and the series may have further members that aren't given here. A pair of members is compared in the methods that have both. The methods disagree on it if two put it in opposite orders, each by more than any stated margin, and it's otherwise too close to tell if one is within that margin. Signs are counted likewise. A percentage is null where the mean size is within the margin. Agreement between methods doesn't show that they're right.", "quantities": [{"quantity": "the threshold at 0 K of dissociative attachment, with the electron on what is lost, in eV", "methods_and_checks": ["A threshold is the least energy that an electron has to bring for the parts at rest, with no barrier or resonance calculated, and a negative one means that the step gives out energy. Single points in PySCF, in a triple-zeta basis with diffuse functions (quadruple zeta for CCSD(T)), on ωB97X-D3(BJ) structures, with a shared spin–orbit shift and, unless the value is vertical, zero-point energy. A member may never have been made. Each ion has the lowest form that any start reached. Other isomers weren't searched for, and may lie lower. Thresholds of attachment aren't checked against measurements."], "members": [{"member": "e⁻ + GeH2Br2 → GeH2Br + Br⁻ (X = H)", "ωB97M-V": 0.11, "PBE0-D3(BJ)": 0.16, "r²SCAN-D4": 0.08, "B2GP-PLYP-D3(BJ)": 0.2, "CCSD(T)": 0.16}, {"member": "e⁻ + GeMe2Br2 → GeMe2Br + Br⁻ (X = Me)", "ωB97M-V": 0.33, "PBE0-D3(BJ)": 0.35, "r²SCAN-D4": 0.27, "B2GP-PLYP-D3(BJ)": 0.41, "CCSD(T)": 0.38}, {"member": "e⁻ + GeF2Br2 → GeF2Br + Br⁻ (X = F)", "ωB97M-V": -0.06, "PBE0-D3(BJ)": -0.03, "r²SCAN-D4": -0.09, "B2GP-PLYP-D3(BJ)": 0.04, "CCSD(T)": 0.06}, {"member": "e⁻ + GeCl2Br2 → GeCl2Br + Br⁻ (X = Cl)", "ωB97M-V": -0.18, "PBE0-D3(BJ)": -0.16, "r²SCAN-D4": -0.25, "B2GP-PLYP-D3(BJ)": -0.09, "CCSD(T)": -0.09}, {"member": "e⁻ + GeBr2I2 → GeBrI2 + Br⁻ (X = I)", "ωB97M-V": -0.35, "PBE0-D3(BJ)": -0.33, "r²SCAN-D4": -0.44, "B2GP-PLYP-D3(BJ)": -0.26, "CCSD(T)": -0.29}], "agreement": {"margin": 0.05, "all methods": {"on_each_member's_sign": {"agree": 4, "disagree": 1}, "on_each_pair's_order": {"agree": 10, "disagree": 0}}, "PBE0-D3(BJ) against ωB97M-V": {"on_each_member's_sign": {"agree": 4, "disagree": 0, "too_close_to_tell": 1}, "on_each_pair's_order": {"agree": 10, "disagree": 0}, "mean_difference": 0.028, "mean_absolute_difference_as_percent_of_the_mean_size": 13.6, "mean_absolute_difference_in_changes_between_members_as_percent_of_their_mean_size": 4.2}, "r²SCAN-D4 against ωB97M-V": {"on_each_member's_sign": {"agree": 5, "disagree": 0}, "on_each_pair's_order": {"agree": 10, "disagree": 0}, "mean_difference": -0.056, "mean_absolute_difference_as_percent_of_the_mean_size": 27.2, "mean_absolute_difference_in_changes_between_members_as_percent_of_their_mean_size": 9.7}, "B2GP-PLYP-D3(BJ) against ωB97M-V": {"on_each_member's_sign": {"agree": 4, "disagree": 0, "too_close_to_tell": 1}, "on_each_pair's_order": {"agree": 10, "disagree": 0}, "mean_difference": 0.09, "mean_absolute_difference_as_percent_of_the_mean_size": 43.7, "mean_absolute_difference_in_changes_between_members_as_percent_of_their_mean_size": 2.4}, "CCSD(T) against ωB97M-V": {"on_each_member's_sign": {"agree": 4, "disagree": 1}, "on_each_pair's_order": {"agree": 10, "disagree": 0}, "mean_difference": 0.074, "mean_absolute_difference_as_percent_of_the_mean_size": 35.9, "mean_absolute_difference_in_changes_between_members_as_percent_of_their_mean_size": 10.9}}}, {"quantity": "the threshold at 0 K of dissociative ionisation, in eV", "methods_and_checks": ["A threshold is the least energy that an electron has to bring for the parts at rest, with no barrier or resonance calculated, and a negative one means that the step gives out energy. Single points in PySCF, in a triple-zeta basis with diffuse functions (quadruple zeta for CCSD(T)), on ωB97X-D3(BJ) structures, with a shared spin–orbit shift and, unless the value is vertical, zero-point energy. A member may never have been made. Each ion has the lowest form that any start reached. Other isomers weren't searched for, and may lie lower. The check that follows covers only the members that are marked as within it. On 16 measured thresholds of dissociative ionisation (of halomethanes, three hydrides and three carbonyls), ωB97M-V is off by a mean of 0.25 eV (2.1%), which passes the limit of 3% that was set beforehand, as do its trends."], "members": [{"member": "e⁻ + GeH2Br2 → GeH2Br⁺ + Br + 2 e⁻ (X = H)", "ωB97M-V": 11.18, "PBE0-D3(BJ)": 11.31, "r²SCAN-D4": 11.39, "B2GP-PLYP-D3(BJ)": 11.25, "CCSD(T)": 11.28}, {"member": "e⁻ + GeMe2Br2 → GeMe2Br⁺ + Br + 2 e⁻ (X = Me)", "ωB97M-V": 10.4, "PBE0-D3(BJ)": 10.47, "r²SCAN-D4": 10.54, "B2GP-PLYP-D3(BJ)": 10.47, "CCSD(T)": 10.52}, {"member": "e⁻ + GeF2Br2 → GeF2Br⁺ + Br + 2 e⁻ (X = F)", "ωB97M-V": 12.36, "PBE0-D3(BJ)": 12.46, "r²SCAN-D4": 12.52, "B2GP-PLYP-D3(BJ)": 12.42, "CCSD(T)": 12.43}, {"member": "e⁻ + GeCl2Br2 → GeCl2Br⁺ + Br + 2 e⁻ (X = Cl)", "ωB97M-V": 11.41, "PBE0-D3(BJ)": 11.49, "r²SCAN-D4": 11.53, "B2GP-PLYP-D3(BJ)": 11.46, "CCSD(T)": 11.47}, {"member": "e⁻ + GeBr2I2 → GeBrI2⁺ + Br + 2 e⁻ (X = I)", "ωB97M-V": 10.68, "PBE0-D3(BJ)": 10.71, "r²SCAN-D4": 10.71, "B2GP-PLYP-D3(BJ)": 10.65, "CCSD(T)": 10.66}], "agreement": {"margin": 0.05, "all methods": {"on_each_member's_sign": {"agree": 5, "disagree": 0}, "on_each_pair's_order": {"agree": 10, "disagree": 0}}, "PBE0-D3(BJ) against ωB97M-V": {"on_each_member's_sign": {"agree": 5, "disagree": 0}, "on_each_pair's_order": {"agree": 10, "disagree": 0}, "mean_difference": 0.082, "mean_absolute_difference_as_percent_of_the_mean_size": 0.7, "mean_absolute_difference_in_changes_between_members_as_percent_of_their_mean_size": 4.9}, "r²SCAN-D4 against ωB97M-V": {"on_each_member's_sign": {"agree": 5, "disagree": 0}, "on_each_pair's_order": {"agree": 10, "disagree": 0}, "mean_difference": 0.132, "mean_absolute_difference_as_percent_of_the_mean_size": 1.2, "mean_absolute_difference_in_changes_between_members_as_percent_of_their_mean_size": 8.6}, "B2GP-PLYP-D3(BJ) against ωB97M-V": {"on_each_member's_sign": {"agree": 5, "disagree": 0}, "on_each_pair's_order": {"agree": 10, "disagree": 0}, "mean_difference": 0.044, "mean_absolute_difference_as_percent_of_the_mean_size": 0.5, "mean_absolute_difference_in_changes_between_members_as_percent_of_their_mean_size": 4.7}, "CCSD(T) against ωB97M-V": {"on_each_member's_sign": {"agree": 5, "disagree": 0}, "on_each_pair's_order": {"agree": 10, "disagree": 0}, "mean_difference": 0.066, "mean_absolute_difference_as_percent_of_the_mean_size": 0.7, "mean_absolute_difference_in_changes_between_members_as_percent_of_their_mean_size": 6.9}}}, {"quantity": "the threshold at 0 K of dissociative attachment, with the electron on what remains, in eV", "methods_and_checks": ["A threshold is the least energy that an electron has to bring for the parts at rest, with no barrier or resonance calculated, and a negative one means that the step gives out energy. Single points in PySCF, in a triple-zeta basis with diffuse functions (quadruple zeta for CCSD(T)), on ωB97X-D3(BJ) structures, with a shared spin–orbit shift and, unless the value is vertical, zero-point energy. A member may never have been made. Each ion has the lowest form that any start reached. Other isomers weren't searched for, and may lie lower. Thresholds of attachment aren't checked against measurements."], "members": [{"member": "e⁻ + GeH2Br2 → GeH2Br⁻ + Br (X = H)", "ωB97M-V": 0.91, "PBE0-D3(BJ)": 1.09, "r²SCAN-D4": 1.08, "B2GP-PLYP-D3(BJ)": 1.1, "CCSD(T)": 1.0}, {"member": "e⁻ + GeMe2Br2 → GeMe2Br⁻ + Br (X = Me)", "ωB97M-V": 1.42, "PBE0-D3(BJ)": 1.62, "r²SCAN-D4": 1.6, "B2GP-PLYP-D3(BJ)": 1.58, "CCSD(T)": 1.47}, {"member": "e⁻ + GeF2Br2 → GeF2Br⁻ + Br (X = F)", "ωB97M-V": -0.68, "PBE0-D3(BJ)": -0.47, "r²SCAN-D4": -0.44, "B2GP-PLYP-D3(BJ)": -0.5, "CCSD(T)": -0.5}, {"member": "e⁻ + GeCl2Br2 → GeCl2Br⁻ + Br (X = Cl)", "ωB97M-V": -0.82, "PBE0-D3(BJ)": -0.64, "r²SCAN-D4": -0.64, "B2GP-PLYP-D3(BJ)": -0.66, "CCSD(T)": -0.68}, {"member": "e⁻ + GeBr2I2 → GeBrI2⁻ + Br (X = I)", "ωB97M-V": -0.94, "PBE0-D3(BJ)": -0.76, "r²SCAN-D4": -0.77, "B2GP-PLYP-D3(BJ)": -0.75, "CCSD(T)": -0.83}], "agreement": {"margin": 0.05, "all methods": {"on_each_member's_sign": {"agree": 5, "disagree": 0}, "on_each_pair's_order": {"agree": 10, "disagree": 0}}, "PBE0-D3(BJ) against ωB97M-V": {"on_each_member's_sign": {"agree": 5, "disagree": 0}, "on_each_pair's_order": {"agree": 10, "disagree": 0}, "mean_difference": 0.19, "mean_absolute_difference_as_percent_of_the_mean_size": 19.9, "mean_absolute_difference_in_changes_between_members_as_percent_of_their_mean_size": 1.2}, "r²SCAN-D4 against ωB97M-V": {"on_each_member's_sign": {"agree": 5, "disagree": 0}, "on_each_pair's_order": {"agree": 10, "disagree": 0}, "mean_difference": 0.188, "mean_absolute_difference_as_percent_of_the_mean_size": 19.7, "mean_absolute_difference_in_changes_between_members_as_percent_of_their_mean_size": 2.3}, "B2GP-PLYP-D3(BJ) against ωB97M-V": {"on_each_member's_sign": {"agree": 5, "disagree": 0}, "on_each_pair's_order": {"agree": 10, "disagree": 0}, "mean_difference": 0.176, "mean_absolute_difference_as_percent_of_the_mean_size": 18.4, "mean_absolute_difference_in_changes_between_members_as_percent_of_their_mean_size": 1.4}, "CCSD(T) against ωB97M-V": {"on_each_member's_sign": {"agree": 5, "disagree": 0}, "on_each_pair's_order": {"agree": 10, "disagree": 0}, "mean_difference": 0.114, "mean_absolute_difference_as_percent_of_the_mean_size": 11.9, "mean_absolute_difference_in_changes_between_members_as_percent_of_their_mean_size": 4.8}}}]}